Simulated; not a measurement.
{"formula": "CaAg2SnBr6", "space_group": "R-3", "property": "effective masses", "method": {"name": "r²SCAN+rVV10 without spin–orbit coupling or phonons, as the bare bands' conductivity masses, averaged over each edge's carriers at 300 K", "program": "The DFT code and BoltzTraP2 26.3.1", "known_error": "In our tests against HSE06 with spin–orbit coupling, r²SCAN's mean masses were 8% off for the electrons of 12 semiconductors and 13% off for the holes of nine, which were mostly too light."}, "notes": ["A carrier's mass is the harmonic mean over directions.", "The distance to the next band is the least at one k-point, among the states within 0.1 eV of the edge.", "Spin–orbit coupling on its heavy atoms can change the masses markedly.", "Coordinates of k are in the reciprocal axes of the conventional cell.", "The remaining notes are on the crystal's structure and ground state.", "r²SCAN+rVV10 puts Cu's and Ag's filled d levels too high, so such a compound's gap is typically 1 to 2 eV too narrow, and can close."], "caution": "The crystal's structure or ground state is in some doubt; see the notes after the results.", "structure": {"cell": {"a": 7.092, "c": 20.544}, "sites": [["Ag", "6c", 0, 0, 0.3305], ["Ca", "3a", 0, 0, 0], ["Sn", "3b", 0, 0, 0.5], ["Br", "18f", 0.001, 0.331, 0.7471]], "relaxed_in": "r²SCAN+rVV10", "starting_structure": "a calculated one from the Alexandria database"}, "values": {"electron_mass_mₑ": 0.79, "electron_masses_by_direction_mₑ": {"in the ab plane": 0.59, "along c": 2.5}, "electron_density_of_states_mass_mₑ": 1.4, "effective_density_of_conduction_states_at_300_K_per_cm3": 4.2e+19, "conduction_bottom_at": "near k = (0, 0, 1)", "distance_to_the_next_conduction_band_eV": 0.25, "hole_mass_mₑ": 2.6, "hole_masses_by_direction_mₑ": {"in the ab plane": 2.4, "along c": 3.1}, "hole_density_of_states_mass_mₑ": 8.7, "effective_density_of_valence_states_at_300_K_per_cm3": 6.4e+20, "valence_top_at": "near k = (0.3, 0.19, 0.78)", "distance_to_the_next_valence_band_eV": 0.32}, "ground_state": {"method": "r²SCAN+rVV10", "program": "dft", "energy_above_hull_meV_per_atom": 36, "magnetic_order": "none"}, "notes_on_the_results": {"notes": ["The remaining notes are on the crystal's structure and ground state.", "The crystal's relaxation moved far from the starting structure.", "The crystal's relaxation began in space group R3 with 10 atoms in the primitive cell, and ended within 0.03 Å of the higher symmetry of space group R-3."]}, "run_times": {"this_property": ["r²SCAN+rVV10 single point with band energies, 2 runs (10 atoms, 50 k-points): 12 s (bands at 2 k-points) and 26 s (bands at 36 k-points) on 4 vCPUs (Intel Xeon).", "r²SCAN+rVV10 single point with band energies, 4 runs (10 atoms, 50 k-points): from 24 s (bands at 260 k-points) to 46 s (bands at 320 k-points) on 16 vCPUs (Intel Xeon), summing to 2.1 min.", "BoltzTraP2, band interpolation and Boltzmann transport (10 atoms, 6 bands, 521 irreducible k-points): 5 s on 4 vCPUs (Intel Xeon).", "Together these used 36 vCPU-minutes."]}}